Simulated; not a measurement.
{"formula": "KFeAuI5", "space_group": "C2/c", "property": "magnetic ordering temperature, exchange couplings and magnons", "method": {"name": "r²SCAN+U+rVV10 (U = 2.5 eV on Fe) fit to collinear orders' energies, with a classical Monte Carlo", "program": "The DFT code and UppASD 6.0.2", "known_error": "On oxides and fluorides with a U it was mostly too low, and came within a quarter of the measured ordering temperature for 7 of 9 in our first test but only 1 of 11 in a second, where it gave 0.1 to 2 times the measured one, and it was far too high for a ferromagnetic iodide."}, "notes": ["The couplings are from the energies of collinear orders, with the relaxed crystal held. 13 runs were made, in cells of up to 32 atoms. The k-meshes have 8 to 16 points.", "The Curie–Weiss temperature is much rougher than an ordering temperature, and can have the wrong sign where couplings compete.", "With the same couplings, quantum spins S would have mean-field and Curie–Weiss temperatures (S + 1)/S times as large as these classical ones.", "With a U the couplings and magnons may still be too strong. Classical spins order too low, which can hide that in the temperature.", "The values leave out spin–orbit coupling.", "The remaining notes are on the crystal's structure and ground state.", "In our tests on five chlorides and bromides, the gap in r²SCAN with a U was up to 1.5 eV too narrow.", "r²SCAN+U+rVV10 can choose the wrong magnetic order, or give one to a crystal that really has none."], "caution": "Some of these results are doubtful; see the notes after them.", "values": {"neel_temperature_K": null}, "structure": {"cell": {"a": 10.677, "b": 19.016, "c": 7.774, "beta": 125.81}, "sites": [["K", "4e", 0, 0.4142, 0.25], ["Fe", "4e", 0, 0.6609, 0.25], ["Au", "4a", 0, 0, 0], ["I", "4e", 0, 0.0913, 0.25], ["I", "8f", 0.1147, 0.2674, 0.5988], ["I", "8f", 0.2101, 0.4242, 0.0347]], "relaxed_in": "r²SCAN+U+rVV10 (U = 2.5 eV on Fe)", "starting_structure": "a calculated one from the Alexandria database"}, "ground_state": {"method": "r²SCAN+U+rVV10", "program": "dft", "energy_above_hull_meV_per_atom": 88, "magnetic_order": "antiferromagnetic"}, "notes_on_the_results": {"notes": ["The fit is too poor for any of the figures below to be given as a value. Such a misfit comes from couplings of more than two spins, from orbitals that are filled differently in different orders, or from longer couplings than could be fitted.", "They are fitted to E = −Σ J e·e over pairs of unit vectors, so a positive J favours parallel spins. There are 5 couplings, out to 8.9 Å, which take in those of longer bonds. Of the couplings, 4 are too small to tell from none, and taken as none. The fit misses the energies by 4.6 meV per spin, where those energies span 16 meV per spin. The spins are Fe 5.0 μB, by the orders' net moments.", "The chief couplings in meV, each with the first atom's number of such neighbours and how their spins lie: Fe–Fe −5.28 (2 at 8.91 Å, opposed).", "All of one atom's couplings add up to: Fe +10.6 meV. In such a sum each counts as positive where it favours this order. In the model, parallel spins lie 11 meV per spin above this order, with the structure held.", "In the model this order is stable against every small turn, so no spiral, canting or other order lies lower.", "In a classical Monte Carlo (UppASD) it orders at 1.4 K, against 41 K in mean field. Its couplings of over a twentieth of the strongest join the spins only into chains. The Monte Carlo's figure then rests on what little holds the order together, and on the shape of the sample that was simulated, so it isn't given as a value. Whether and where the real crystal orders would also depend on quantum fluctuations and on the anisotropy, which is left out. The Curie–Weiss temperature is −41 K for these classical spins.", "Magnons, by UppASD's linear spin-wave theory without anisotropy: their band is 4.2 meV wide, and long waves travel at 5.3 km/s in the fastest direction. The long waves' speed in the slowest direction couldn't be settled. But the long waves depend too much on distant couplings for that to be given as a value."]}, "run_times": {"this_property": ["r²SCAN+U+rVV10 single point, 13 runs (spin-polarised): from 22 s (16 atoms, 16 k-points) to 49 s (32 atoms, 12 k-points) on 16 vCPUs (Intel Xeon), summing to 7.7 min.", "UppASD, classical Heisenberg Monte Carlo temperature scan with the model's ground state and spin waves (2 spins and 2 couplings per cell, supercells of some thousands of spins): 23 s on 16 vCPUs (AMD EPYC).", "Together these used 2.2 vCPU-hours."]}}